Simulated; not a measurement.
{"formula": "Cu2MgRh4S8", "space_group": "R-3m", "property": "spin–orbit splittings at the band edges", "method": {"name": "r²SCAN with spin–orbit coupling", "program": "dft", "known_error": "In our tests on 11 semiconductors with no atom heavier than tellurium, r²SCAN's split-off energies were typically 5% under the measured ones (in Carrier and Wei, arXiv:cond-mat/0403409), while its gaps are usually too narrow, and its spin splittings have had only one test against measurement (Sakano et al., arXiv:1205.3005)."}, "notes": ["The bands, and so the gap, were made self-consistent with spin–orbit coupling, with no atom moved.", "The crystal has an inversion, which with time reversal keeps every level twofold, so no band's spins are split.", "Coordinates of k are in the reciprocal axes of the conventional cell.", "The remaining notes are on the crystal's structure and ground state.", "r²SCAN puts Cu's and Ag's filled d levels too high, so such a compound's gap is typically 0.6 to 1.1 eV too narrow, and can close."], "caution": "The crystal's structure or ground state is in some doubt; see the notes after the results.", "values": {"r²SCAN_gap_without_the_coupling_eV": 0.34, "r²SCAN_gap_with_the_coupling_eV": 0.35, "valence_top_at": "near k = (0.25, 0.38, 1)", "conduction_bottom_at": "zone-boundary point k = (0, 0.5, 1)", "valence_spin_splitting_meV": 0, "valence_spin_splitting_coefficient_α_eV_Å": 0, "conduction_spin_splitting_meV": 0, "conduction_spin_splitting_coefficient_α_eV_Å": 0}, "structure": {"cell": {"a": 6.958, "c": 17.733}, "sites": [["Cu", "6c", 0, 0, 0.1402], ["Mg", "3a", 0, 0, 0], ["Rh", "3b", 0, 0, 0.5], ["Rh", "9e", 0.5, 0, 0], ["S", "6c", 0, 0, 0.2643], ["S", "18h", 0.1533, 0.8467, 0.5861]], "relaxed_in": "r²SCAN", "starting_structure": "a calculated one from the Materials Project"}, "ground_state": {"method": "r²SCAN", "program": "dft", "energy_above_hull_meV_per_atom": 59, "magnetic_order": "none"}, "notes_on_the_results": {"notes": ["Without the coupling, neither edge is a threefold level that lies clear of the other bands, so no split-off energy is given.", "The remaining notes are on the crystal's structure and ground state.", "Learned potentials relaxed some other structures of this formula and put them higher, and DFT didn't calculate them, so one may still be lower."]}, "run_times": {"this_property": ["r²SCAN+SOC single point with band energies (15 atoms, 4×4×4 k-mesh, with a search for the band edges over many further k-points): 13 s on 16 vCPUs (AMD EPYC)."]}}